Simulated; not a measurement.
{"step": "Ni(CH3N(CH3)CH2C(CH3)O)* → Ni* + CH3N(CH3)CH2C(CH3)O*", "face": "δ-Ni₂Si(100)", "about": "Part of a network of reactions for the thermal atomic layer deposition of Ni2Si on itself. The slab was cut from the crystal at rev-vdW-DF2's lattice (a = 5.016, b = 3.715, c = 7.040 Å), and is 6.9 Å thick, with its lowest 44% of atoms held and Ni outermost. In rev-vdW-DF2 it had the lowest surface energy, by only 1 to 3%, of 57 endings of 9 low-index faces that aren't polar, each in its smallest cell, at chemical potentials midway between those of the film's equilibria with its two neighbouring solids. In rev-vdW-DF2's tests of this slab with Cl, CO and an adatom, a finer k-mesh than the energies' moved an energy of adsorption by up to 0.007 eV (0.5%), a wider cell (where the site was the same) by 0.009 eV (0.7%), and more held layers by 0.07 eV (5.0%), where the percentages are of those energies' mean size. The film is taken to be this form of the crystal, though it may grow in another, or be amorphous.", "method": "Plane-wave PAW DFT in our DFT code. rev-vdW-DF2 made the structures and vibrations, from starts that learned potentials proposed, and r²SCAN+rVV10, optB88-vdW and RPBE are single points on those structures. optB88-vdW is close kin to rev-vdW-DF2, so their agreement shows little, and RPBE has no dispersion, so it binds large fragments too weakly. A star marks what is adsorbed. Each fragment is alone in its cell on a clean face, where a film that grows is crowded and rough. Energies are electronic, with no zero-point energy unless they say so. The slab is Ni48Si24, with its lowest 32 atoms held, in a cell of 1.05 nm² by 25 Å, with a dipole correction. Its k-mesh is 2×2 shifted for structures and 3×3 for energies, which are extrapolated from a Gaussian smearing of 0.2 eV. Each energy had a search for lower electronic states. rev-vdW-DF2's also tested for a magnet, and the other methods have spin only where it found one. Wavenumbers are with the slab held still, so by the reduced mass the stretch of a bond to one of its atoms is too low, by up to about half where that atom is much the lighter. Reactants and products are each at their lowest found, and apart, from runs that aren't among those timed here. Atoms count as bonded within 1.22 times the sum of their covalent radii plus 0.1 Å, and hollows of different stacking aren't told apart.", "search": "The learned potential PET-MAD began 32 scans, and refined the lowest, which it also tried at 24 other places. Another learned potential climbed from 32 copies of the lowest tops. A second search began from a low pose of Ni(CH3N(CH3)CH2C(CH3)O)* that DFT had relaxed. DFT tried 2 of the lowest paths, and a lower one may exist. Moves between sites and conformers are taken to be faster than the step. One calculator jumped between all these structures, which is the likely cause of any warning on its trajectory's energy.", "known_errors": ["Against 15 barriers of small molecules on Ru, Rh, Ir and NiAl, derived from measurements (three are those of functionals that match molecular beams, one of them RPBE), the mean absolute error was 0.41 eV (46% of the mean size) in rev-vdW-DF2, 0.50 (55%) in r²SCAN+rVV10, 0.35 (39%) in optB88-vdW and 0.16 (18%) in RPBE. On average rev-vdW-DF2 put the 7 from the gas 0.56 eV (77%) too low, the 5 splittings on the surface 0.29 eV (31%) too low and the 3 recombinations 0.28 eV (22%) too high. In rev-vdW-DF2, 29 differences between them of over 0.2 eV (0.87 on average) were 58% off, and 86% had the right sign. So rev-vdW-DF2 missed our pass mark (0.2 eV and 25%, with differences under 50% off and 85% right in sign). RPBE met it. Trends between faces are barely tested. No measured case had a halogen, a precursor or a large ligand, or was on Mo or a silicide.", "In all 26 whole reactions that were checked against tabulated enthalpies (of metal halides, carbonyls and RuO₄), all four methods put the way from the gaseous precursor to the film too far uphill, by a mean 1.6 to 1.9 eV a molecule (47% to 57% of the mean size). Their spread doesn't show this error, and how it's shared among the steps is unknown.", "A random 162 steps were searched again on PET-MAD alone, about three times as hard and from another seed. In rev-vdW-DF2 its top was over 0.1 eV lower (about 14% of a typical barrier) in 24, and that much higher in 11. Only 10 of the lower ones were converged saddles that lead to the products, and those were at most 0.5 eV lower.", "As a test of the program alone, VASP made r²SCAN+rVV10 single points on the same structures for 1099 steps of smaller fragments without spin. Its barriers differed from our DFT code's by a mean 0.004 eV (0.6% of their mean size), and by at most 0.03."], "outcome": "On the lowest proposed path DFT found no saddle, and its start relaxed straight to the products. The top is no stationary point: DFT relaxed it with its reacting coordinates held where PET-MAD's path was highest, and with springs on any other bond within the adsorbate that was about to part.", "top_above_the_reactants_eV": {"rev-vdW-DF2": 0.4, "r²SCAN+rVV10": 0.49, "optB88-vdW": 0.35, "RPBE": 0.27, "range": "0.22 eV, 58% of their mean size (0.14 eV without RPBE)"}, "reaction_energy_eV": {"rev-vdW-DF2": 0.07, "r²SCAN+rVV10": 0.12, "optB88-vdW": 0.05, "RPBE": 0.02, "range": "0.10 eV, of values near zero (0.07 eV without RPBE)", "signs": "too near zero to tell"}, "rates": {"about": "By transition-state theory, at kT/h over the highest in free energy of the top and the two sides, with no tunnelling, diffusion or count of equivalent paths. Where two fragments meet, a constant is per site, and is to be multiplied by both coverages. The adsorbate's atoms vibrate harmonically on a rigid slab, with imaginary modes and those under 50 cm⁻¹ raised to that, which understates the entropy of what is loosely bound.", "°C": [200, 300, 400], "forward": {"rev-vdW-DF2_zero_point_change_to_the_top_eV": -0.01, "rev-vdW-DF2_prefactor_over_the_top_at_300_°C_per_s": "3.1e+12", "log10_rate_constant_per_s": {"rev-vdW-DF2": [8.3, 9.1, 9.6], "r²SCAN+rVV10": [7.3, 8.2, 8.9], "optB88-vdW": [8.8, 9.5, 9.9], "RPBE": [9.7, 10.2, 10.5], "range": [2.4, 2.0, 1.6], "range_without_RPBE": [1.5, 1.3, 1.0]}}, "backward": {"rev-vdW-DF2_zero_point_change_to_the_top_eV": -0.01, "rev-vdW-DF2_prefactor_over_the_top_at_300_°C_per_s": "5.4e+12", "log10_rate_constant_per_s": {"rev-vdW-DF2": [9.4, 10.0, 10.4], "r²SCAN+rVV10": [8.9, 9.6, 10.1], "optB88-vdW": [9.6, 10.2, 10.6], "RPBE": [10.2, 10.6, 11.0], "range": [1.3, 1.0, 0.9], "range_without_RPBE": [0.7, 0.6, 0.5]}}}, "in_rev-vdW-DF2": {"apart": {"Ni(CH3N(CH3)CH2C(CH3)O)*": "Ni to 3 Ni and 3 Si; N to 1 Ni", "Ni*": "Ni to 4 Ni and 3 Si", "CH3N(CH3)CH2C(CH3)O*": "C to 1 Ni; O to 1 Ni; N to 1 Ni"}, "along_the_path": {"top": {"eV_against_the_top_on_the_structures_mesh": 0.0, "parting_Ni1–C6_Å": 3.64, "bonded": "Ni to 4 Ni and 3 Si; O to 1 Ni; N to 1 Ni"}, "after": {"eV_against_the_top_on_the_structures_mesh": -0.06, "parting_Ni1–C6_Å": 3.41, "bonded": "Ni to 4 Ni and 3 Si; O to 1 Ni; N to 1 Ni"}}, "at_the_top": {"bonds_to_the_slab_Å": {"Ni1–Si(s)": [2.3, 2.31, 2.51], "Ni1–Ni(s)": [2.35, 2.49, 2.5, 2.72], "O7–Ni(s)": [1.93], "N11–Ni(s)": [2.07]}, "own_bonds_Å": {"C2–C6": 1.5, "C6–O7": 1.25, "C6–C8": 1.51, "C8–N11": 1.5, "N11–C12": 1.48, "N11–C16": 1.49}, "bader_charge_e": -0.21, "bader_charges_e": {"Ni1": -0.15, "C2": -0.0, "C6": 0.86, "O7": -1.11, "C8": 0.27, "N11": -0.9, "C12": 0.29, "C16": 0.28}, "work_function_eV": {"clean": 4.95, "with_it": 3.42}, "d_band_centre_of_the_bonded_atoms_when_clean_eV": -1.58, "largest_move_of_a_slab_atom_Å": 0.49, "wavenumbers_cm-1": "13i 54 70 97 141 168 186 193 197 208 209 225 236 327 344 349 387 435 466 509 589 766 838 898 953 972 996 1022 1082 1120 1148 1201 1204 1265 1330 1335 1384 1393 1404 1413 1418 1426 1430 1440 1452 1548 2824 2837 2874 2881 2983 2985 2986 3001 3025 3044 3050", "structure_Å": "Ni1 0.00 0.00 0.32; C2 1.42 0.72 3.61; H3 0.97 1.28 4.44; H4 2.01 -0.13 3.98; H5 0.60 0.28 2.99; C6 2.27 1.56 2.70; O7 3.07 0.96 1.95; C8 2.23 3.07 2.76; H9 3.13 3.44 2.24; H10 2.30 3.34 3.83; N11 1.06 3.81 2.18; C12 -0.22 3.36 2.79; H13 -0.43 2.32 2.52; H14 -0.18 3.47 3.90; H15 -1.03 3.99 2.40; C16 1.26 5.23 2.55; H17 1.30 5.33 3.65; H18 0.43 5.83 2.16; H19 2.20 5.60 2.10; Ni(s) -0.16 -0.16 -2.02; Ni(s) 1.50 1.59 -1.29; Si(s) -1.70 -1.79 -0.16; Si(s) -0.65 2.03 -0.55; Si(s) 2.05 -0.56 -0.59; Ni(s) -2.25 0.34 -0.70; Ni(s) 0.45 -2.23 -0.70; Ni(s) 3.59 1.16 0.11; Ni(s) 0.94 3.66 0.12"}}, "notes": ["Another path has a saddle in rev-vdW-DF2, at +0.53 eV from this top."], "run_times": ["a search for a fragment's poses with the learned potential PET-MAD (91 atoms): 894 s on 16 vCPUs (Intel Xeon).", "a search for a step's saddles with the learned potential PET-MAD, 2 runs (91 atoms): 1,928 to 2,593 s each on 16 vCPUs (Intel Xeon).", "rev-vdW-DF2 search for a saddle and its ends in our DFT code, with the learned potential PET-MAD choosing the steps, 3 runs (91 atoms): 1,017 to 3,505 s each on 16 vCPUs (AMD EPYC, Intel Xeon).", "rev-vdW-DF2 relaxation of a slab in our DFT code (72 atoms): 23 s on 16 vCPUs (AMD EPYC).", "rev-vdW-DF2 single point on a slab in our DFT code, with a search for lower electronic states, 3 runs (72 to 91 atoms): 17 to 392 s each on 16 vCPUs (AMD EPYC, Intel Xeon).", "r²SCAN+rVV10 single point on a slab in our DFT code, with a search for lower electronic states, 2 runs (72 to 91 atoms): 100 to 602 s each on 16 vCPUs (AMD EPYC, Intel Xeon).", "optB88-vdW single point on a slab in our DFT code, with a search for lower electronic states, 2 runs (72 to 91 atoms): 37 to 48 s each on 16 vCPUs (AMD EPYC).", "RPBE single point on a slab in our DFT code, with a search for lower electronic states, 2 runs (72 to 91 atoms): 30 to 36 s each on 16 vCPUs (AMD EPYC).", "searches for saddles and their ends with a learned potential, and not DFT (91 atoms): 43 s on one shared H100.", "rev-vdW-DF2 relaxation of a held top in our DFT code, with the learned potential PET-MAD choosing the steps (91 atoms): 143 s on 16 vCPUs (Intel Xeon).", "rev-vdW-DF2 force constants of an adsorbate by finite differences in our DFT code, 4 runs (91 atoms): 377 to 583 s each on 16 vCPUs (AMD EPYC, Intel Xeon)."]}